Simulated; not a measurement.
{"step": "Ti(NH2)Br3* → TiBr3* + NH2*", "face": "TiN(100)", "about": "Part of a network of reactions for the thermal atomic layer deposition of TiN on itself. The slab was cut from the crystal at rev-vdW-DF2's lattice (a = 4.230 Å), and is 6.4 Å thick, with its lowest 50% of atoms held and N and Ti outermost. In rev-vdW-DF2 it had the lowest surface energy of 6 endings with the film's own formula, of 6 low-index faces that aren't polar, each in its smallest cell. In rev-vdW-DF2's tests of this slab with Cl, CO and an adatom, a finer k-mesh than the energies' moved an energy of adsorption by up to 0.03 eV (1.4%), a wider cell (where the site was the same) by 0.010 eV (0.5%), and more held layers by 0.12 eV (6.2%), where the percentages are of those energies' mean size. Its low work function can bring the program's warning of density in the vacuum, but 7.5 Å more vacuum moved the energies of NH₃, NH₂ and Br by under 0.001 eV (0.1% of their binding). Vibrations are taken on a rigid slab, so by the reduced mass the stretch of a bond to one of its N, other than H's, can be a quarter or more too low.", "method": "Plane-wave PAW DFT in our DFT code. rev-vdW-DF2 made the structures and vibrations, from starts that learned potentials proposed, and r²SCAN+rVV10, optB88-vdW and RPBE are single points on those structures. optB88-vdW is close kin to rev-vdW-DF2, so their agreement shows little, and RPBE has no dispersion, so it binds large fragments too weakly. A star marks what is adsorbed. Each fragment is alone in its cell on a clean face, where a film that grows is crowded and rough. Energies are electronic, with no zero-point energy unless they say so. The slab is Ti48N48, with its lowest 48 atoms held, in a cell of 1.07 nm² by 22.5 Å, with a dipole correction. Its k-mesh is 2×2 shifted for structures and 3×3 for energies, which are extrapolated from a Gaussian smearing of 0.2 eV. Each energy had a search for lower electronic states. rev-vdW-DF2's also tested for a magnet, and the other methods have spin only where it found one. Wavenumbers are with the slab held still, so by the reduced mass the stretch of a bond to one of its atoms is too low, by up to about half where that atom is much the lighter. Reactants and products are each at their lowest found, and apart, from runs that aren't among those timed here. Atoms count as bonded within 1.22 times the sum of their covalent radii plus 0.1 Å, and hollows of different stacking aren't told apart.", "search": "The learned potential PET-MAD began 18 scans and 40 guesses with the bonds half made, and refined the lowest, which it also tried at 24 other places. Another learned potential climbed from 32 copies of the lowest tops. DFT tried 1 of the lowest paths, and a lower one may exist. Moves between sites and conformers are taken to be faster than the step. One calculator jumped between all these structures, which is the likely cause of any warning on its trajectory's energy.", "known_errors": ["Against 15 barriers of small molecules on Ru, Rh, Ir and NiAl, derived from measurements (three are those of functionals that match molecular beams, one of them RPBE), the mean absolute error was 0.41 eV (46% of the mean size) in rev-vdW-DF2, 0.50 (55%) in r²SCAN+rVV10, 0.35 (39%) in optB88-vdW and 0.16 (18%) in RPBE. On average rev-vdW-DF2 put the 7 from the gas 0.56 eV (77%) too low, the 5 splittings on the surface 0.29 eV (31%) too low and the 3 recombinations 0.28 eV (22%) too high. In rev-vdW-DF2, 29 differences between them of over 0.2 eV (0.87 on average) were 58% off, and 86% had the right sign. So rev-vdW-DF2 missed our pass mark (0.2 eV and 25%, with differences under 50% off and 85% right in sign). RPBE met it. Trends between faces are barely tested. No measured case had a halogen, a precursor or a large ligand, or was on Mo or a silicide.", "In all 26 whole reactions that were checked against tabulated enthalpies (of metal halides, carbonyls and RuO₄), all four methods put the way from the gaseous precursor to the film too far uphill, by a mean 1.6 to 1.9 eV a molecule (47% to 57% of the mean size). Their spread doesn't show this error, and how it's shared among the steps is unknown.", "A random 162 steps were searched again on PET-MAD alone, about three times as hard and from another seed. In rev-vdW-DF2 its top was over 0.1 eV lower (about 14% of a typical barrier) in 24, and that much higher in 11. Only 10 of the lower ones were converged saddles that lead to the products, and those were at most 0.5 eV lower.", "As a test of the program alone, VASP made r²SCAN+rVV10 single points on the same structures for 1099 steps of smaller fragments without spin. Its barriers differed from our DFT code's by a mean 0.004 eV (0.6% of their mean size), and by at most 0.03."], "outcome": "The top is a saddle that was converged on DFT's forces, with a negative curvature along its mode. DFT relaxations from its two sides gave the structures before and after it. Those could stop at 0.05 eV/Å, so either may be a shelf and no true minimum.", "top_above_the_reactants_eV": {"rev-vdW-DF2": 1.74, "r²SCAN+rVV10": 1.74, "optB88-vdW": 1.7, "RPBE": 1.6, "range": "0.14 eV, 8% of their mean size (0.04 eV without RPBE)"}, "reaction_energy_eV": {"rev-vdW-DF2": 1.62, "r²SCAN+rVV10": 1.57, "optB88-vdW": 1.58, "RPBE": 1.33, "range": "0.29 eV, 19% of their mean size (0.05 eV without RPBE)", "signs": "agree"}, "rates": {"about": "By transition-state theory, at kT/h over the highest in free energy of the top and the two sides, with no tunnelling, diffusion or count of equivalent paths. Where two fragments meet, a constant is per site, and is to be multiplied by both coverages. The adsorbate's atoms vibrate harmonically on a rigid slab, with imaginary modes and those under 50 cm⁻¹ raised to that, which understates the entropy of what is loosely bound.", "°C": [200, 300, 400], "forward": {"rev-vdW-DF2_zero_point_change_to_the_top_eV": -0.05, "rev-vdW-DF2_prefactor_over_the_top_at_300_°C_per_s": "3.5e+13", "log10_rate_constant_per_s": {"rev-vdW-DF2": [-4.4, -1.2, 1.0], "r²SCAN+rVV10": [-4.4, -1.2, 1.0], "optB88-vdW": [-4.1, -0.9, 1.3], "RPBE": [-2.9, 0.0, 2.1], "range": [1.5, 1.2, 1.1], "range_without_RPBE": [0.3, 0.3, 0.3]}}, "backward": {"rev-vdW-DF2_zero_point_change_to_the_top_eV": 0.01, "rev-vdW-DF2_prefactor_over_the_top_at_300_°C_per_s": "1.2e+12", "log10_rate_constant_per_s": {"rev-vdW-DF2": [10.8, 11.0, 11.1], "r²SCAN+rVV10": [10.2, 10.6, 10.8], "optB88-vdW": [10.7, 10.9, 11.1], "RPBE": [9.2, 9.7, 10.0], "range": [1.6, 1.3, 1.1], "range_without_RPBE": [0.6, 0.4, 0.3]}}}, "in_rev-vdW-DF2": {"apart": {"Ti(NH2)Br3*": "Ti to 1 N and 4 Ti; Br to 1 Ti (×3); N to 1 Ti", "TiBr3*": "Ti to 1 N and 4 Ti; Br to 1 Ti (×3)", "NH2*": "N to 1 Ti"}, "along_the_path": {"before": {"eV_against_the_top_on_the_structures_mesh": -1.75, "parting_Ti1–N5_Å": 2.06, "bonded": "Ti to 1 N and 4 Ti; Br to 1 Ti (×3); N to 1 Ti"}, "top": {"eV_against_the_top_on_the_structures_mesh": 0.0, "parting_Ti1–N5_Å": 4.18, "bonded": "Ti to 1 N and 4 Ti; Br to 1 Ti (×3); N to 1 Ti"}, "after": {"eV_against_the_top_on_the_structures_mesh": -0.15, "parting_Ti1–N5_Å": 4.95, "bonded": "Ti to 1 N and 4 Ti; Br to 1 Ti (×3); N to 1 Ti"}}, "at_the_top": {"bonds_to_the_slab_Å": {"Ti1–N(s)": [1.94], "Ti1–Ti(s)": [2.85, 3.01, 3.04, 3.24], "Br2–Ti(s)": [2.8], "Br3–Ti(s)": [2.78], "Br4–Ti(s)": [2.72], "N5–Ti(s)": [2.02]}, "own_bonds_Å": {"Ti1–Br2": 2.46, "Ti1–Br3": 2.48, "Ti1–Br4": 2.48, "N5–H6": 1.02, "N5–H7": 1.02}, "bader_charge_e": -0.86, "bader_charges_e": {"Ti1": 1.5, "Br2": -0.62, "Br3": -0.62, "Br4": -0.6, "N5": -1.2, "H6": 0.33, "H7": 0.35}, "work_function_eV": {"clean": 3.17, "with_it": 4.08}, "d_band_centre_of_the_bonded_atoms_when_clean_eV": 0.79, "moment_of_the_cell_μB": 0.47, "largest_move_of_a_slab_atom_Å": 0.26, "wavenumbers_cm-1": "71i 43 50 55 71 83 96 99 107 163 180 252 307 315 419 434 473 577 1483 3377 3478", "structure_Å": "Ti1 0.00 0.00 2.02; Br2 2.35 -0.12 2.74; Br3 -2.21 -0.89 2.71; Br4 -0.45 2.35 2.66; N5 -0.72 -4.11 1.96; H6 0.00 -4.53 2.56; H7 -1.33 -3.54 2.54; Ti(s) -0.35 1.95 -0.03; Ti(s) -2.08 -0.64 -0.05; Ti(s) 0.47 -2.42 -0.08; Ti(s) 2.23 0.20 -0.05; N(s) 0.07 -0.21 0.10; Ti(s) -1.16 -4.75 0.10"}}, "run_times": ["a search for a fragment's poses with the learned potential PET-MAD (103 atoms): 358 s on 16 vCPUs (AMD EPYC).", "a search for a step's saddles with the learned potential PET-MAD (103 atoms): 738 s on 16 vCPUs (AMD EPYC).", "rev-vdW-DF2 search for a saddle and its ends in our DFT code, with the learned potential PET-MAD choosing the steps (103 atoms): 797 s on 16 vCPUs (Intel Xeon).", "rev-vdW-DF2 relaxation of a slab in our DFT code (96 atoms): 72 s on 16 vCPUs (Intel Xeon).", "rev-vdW-DF2 single point on a slab in our DFT code, with a search for lower electronic states, 3 runs (96 to 103 atoms): 50 to 446 s each on 16 vCPUs (AMD EPYC, Intel Xeon).", "r²SCAN+rVV10 single point on a slab in our DFT code, with a search for lower electronic states (96 atoms): 131 s on 16 vCPUs (AMD EPYC).", "optB88-vdW single point on a slab in our DFT code, with a search for lower electronic states (96 atoms): 105 s on 16 vCPUs (Intel Xeon).", "RPBE single point on a slab in our DFT code, with a search for lower electronic states (96 atoms): 47 s on 16 vCPUs (Intel Xeon).", "searches for saddles and their ends with a learned potential, and not DFT (103 atoms): 29 s on one shared H100.", "r²SCAN+rVV10 single point on a slab in our DFT code, with a search for lower electronic states (103 atoms): 310 s on 32 vCPUs (AMD EPYC).", "optB88-vdW single point on a slab in our DFT code, with a search for lower electronic states (103 atoms): 459 s on 32 vCPUs (Intel Xeon).", "RPBE single point on a slab in our DFT code, with a search for lower electronic states (103 atoms): 371 s on 32 vCPUs (Intel Xeon).", "rev-vdW-DF2 force constants of an adsorbate by finite differences in our DFT code, 2 runs (103 atoms): 213 to 855 s each on 16 vCPUs (AMD EPYC, Intel Xeon)."]}